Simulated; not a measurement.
{"formula": "C15H9BrClN2O3Re", "space_group": "P-1", "property": "Bader charges", "method": {"name": "r²SCAN+rVV10, with Bader's analysis of the density", "program": "our DFT code", "known_error": "In our tests on over 100 crystals, our DFT code's and VASP's mean charges of an element differed by 0.01 e in the median, and by about 0.3 e at most, in perchlorates, where our DFT code's match a calculation with all the electrons."}, "notes": ["Sites are numbered by element in the order of the structure's list, and are given only where an element's atoms differ by 0.05 e or more.", "A Bader charge is not an oxidation state: in a salt it's usually smaller, and in an alloy it also counts how the atoms share the space.", "Our own script averages the atoms' charges, and gives any maximum of the density on a bond between two like atoms of a non-metal or metalloid to those atoms.", "The values leave out spin–orbit coupling."], "caution": "The crystal's structure or ground state is in some doubt; see the notes after the results.", "structure": {"cell": {"a": 8.602, "b": 8.731, "c": 10.673, "alpha": 77.02, "beta": 82.77, "gamma": 82.75}, "sites": [["N", "2i", 0.001, 0.3252, 0.302], ["N", "2i", 0.2686, 0.1795, 0.215], ["H", "2i", 0.1234, 0.0345, 0.6673], ["H", "2i", 0.1293, 0.4783, 0.6475], ["H", "2i", 0.1576, 0.9743, 0.244], ["H", "2i", 0.2544, 0.8556, 0.0269], ["H", "2i", 0.3738, 0.8926, 0.5843], ["H", "2i", 0.3728, 0.6097, 0.5736], ["H", "2i", 0.3683, 0.2554, 0.7284], ["H", "2i", 0.3797, 0.8905, 0.334], ["H", "2i", 0.4887, 0.2885, 0.0316], ["Re", "2i", 0.2254, 0.423, 0.2409], ["C", "2i", 0.0013, 0.1713, 0.2964], ["C", "2i", 0.1307, 0.9109, 0.6634], ["C", "2i", 0.132, 0.6005, 0.6524], ["C", "2i", 0.1488, 0.0978, 0.2492], ["C", "2i", 0.1605, 0.6149, 0.2972], ["C", "2i", 0.1717, 0.5224, 0.0717], ["C", "2i", 0.2685, 0.8324, 0.6163], ["C", "2i", 0.2684, 0.6753, 0.6106], ["C", "2i", 0.299, 0.0646, 0.8823], ["C", "2i", 0.336, 0.9109, 0.9492], ["C", "2i", 0.4007, 0.137, 0.7811], ["C", "2i", 0.4162, 0.0979, 0.1839], ["C", "2i", 0.433, 0.4857, 0.1922], ["C", "2i", 0.4573, 0.9448, 0.2525], ["C", "2i", 0.4786, 0.8296, 0.9153], ["O", "2i", 0.1172, 0.7279, 0.3366], ["O", "2i", 0.1416, 0.5909, 0.9702], ["O", "2i", 0.4418, 0.4748, 0.8387], ["Br", "2i", 0.2976, 0.2843, 0.4753], ["Cl", "2i", 0.1227, 0.1703, 0.924]], "relaxed_in": "r²SCAN+rVV10", "starting_structure": "a measured one from the Crystallography Open Database"}, "values": {"mean_charges_e": {"N": -1.32, "H": 0.1, "Re": 1.51, "C": 0.32, "O": -1.22, "Br": -0.61, "Cl": -0.24}, "charges_of_unlike_sites_e": {"H1": 0.11, "H2": 0.11, "H3": 0.13, "H4": 0.07, "H5": 0.1, "H6": 0.1, "H7": 0.1, "H8": 0.08, "H9": 0.1, "C1": 0.5, "C2": 0.0, "C3": 0.55, "C4": 0.66, "C5": 0.86, "C6": 0.87, "C7": -0.01, "C8": 0.0, "C9": 0.04, "C10": 0.03, "C11": 0.03, "C12": 0.36, "C13": 0.86, "C14": -0.02, "C15": 0.0}, "mean_basin_volumes_Å3": {"N": 11.9, "H": 6.3, "Re": 14.0, "C": 10.6, "O": 19.3, "Br": 39.3, "Cl": 31.2}}, "ground_state": {"method": "r²SCAN+rVV10", "program": "our DFT code", "energy_above_hull_meV_per_atom": 268, "magnetic_order": "none"}, "notes_on_the_results": {"notes": ["The remaining notes are on the crystal's structure and ground state.", "In our tests on crystals of molecules, so narrow a gap in r²SCAN+rVV10 was typically 25 to 40% narrower than HSE06's."]}, "run_times": {"this_property": ["Our DFT code, r²SCAN+rVV10 single point with Bader charges (64 atoms, 60 k-points): 34 s on 16 vCPUs (AMD EPYC)."]}}